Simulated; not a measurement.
{"film": "amorphous In–Ga–Zn oxide (In:Ga:Zn = 2:1:1)", "defect": "one added H", "method": "Plane-wave PAW DFT in VASP 6.6.1, with the potentials In_d, Ga_d_GW, Zn, O and H, at 450 eV, in a periodic amorphous cell of about 72 metal atoms, made self-consistent at the one k-point (¼, ¼, ¼). Each run begins with a rough one in PBEsol, which in a charged cell gives a BRMIX warning, as it starts from neutral atoms. Every run is a single point at a structure that r²SCAN relaxed in our DFT code, in a cell that a learned potential had quenched. A defect's structure is a minimum from a search about one site. It needn't be the lowest there, nor its charge the stable one. The cell has one defect for about 100 O, and a uniform background cancels any charge. Its O are matched to the perfect film's by the least movement, which also names any vacant site, and a distance from the defect is from the nearest of that site and its H. r²SCAN and LAK are meta-GGAs, and HSE06 is a screened hybrid. A quadrupole coupling, as NMR sees it, is C_Q = eQV_zz/h, where V_zz is the largest principal value in size of the electric field gradient at the nucleus, with the atoms at rest and no spin. η is that tensor's asymmetry, from 0 to 1, and near 1 the sign of C_Q means little. Q is 2.85783 for ²H, −25.58 for ¹⁷O, 772 for ¹¹⁵In, 107 for ⁷¹Ga and 122 for ⁶⁷Zn, in mb (Pyykkö, Mol. Phys. 116, 1328, 2018), the last good to 8%. The cores are frozen, so their polarisation is left out. The atoms described are any H, any hydroxyl's O, the nearest metal to any H on metal and, where electrons are trapped, the nearby metal or pair of metals whose spheres gain most s electrons in r²SCAN. Beside an H, those must also match the metals that hold the electrons in our DFT code. If that leaves no O or no metal, the most changed one is added, which is that within 4 Å whose 1s level the defect moves most, up or down. In, Ga and Zn count as bonded to O within 2.65, 2.35 and 2.5 Å, and to H within 2.45, 2.2 and 2.25, and H to O within 1.3.", "film's_making": "The film is modelled by 8 cubic, periodic and stoichiometric cells of 171 atoms, with no surface and no hydrogen of their own. A learned potential cooled each from a melt, at 10 K/ps from 1,900 to 700 K, at no pressure. r²SCAN relaxed the cells to zero pressure, though a cube keeps a shear stress of about 1 GPa, and aged them: it put a vacancy (neutral, and +2) or a proton at each O, or a hydride beside each metal atom, relaxed, undid that and relaxed again, and kept any form that was over 0.04 eV lower with no O–O or metal–metal bond. A wider search can still find lower ones. A sputtered or ALD film isn't made so, and its structure may differ.", "known_errors": "Against PySCF's r²SCAN with all electrons in 11 small molecules, the gradients at In, Ga and Zn were on average 10 to 12% too small with the usual potentials, and 2 to 4% with semicore ones, which free the next s and p shells. With either they were about 4% too small at O, and 3% too large at H. In four cells of amorphous InGaZnO₄, semicore potentials raised In's by 10%, Ga's by 9% and Zn's by 4%. No value here is corrected for that. In five defects' cells with the usual potentials, a cutoff of 600 eV or four k-points moved an element's in r²SCAN by under 1% on average. No larger cell was tried, and no second code has repeated a film.", "lab_check": "Against seven measured couplings of Zn, Ga and O in crystalline oxides and hydroxides, r²SCAN's median miss was 20%, which misses our bar of 15%, LAK's 20% and HSE06's 18%. r²SCAN's were 20 to 26% too small at three Ga, 43% at the one Zn, and up to 17% too large at three O. With semicore potentials, which we tried afterwards, its median miss was 18%. We found none at In or H, or in a film.", "series": "Quadrupole couplings: added H atoms in amorphous In–Ga–Zn oxide (In:Ga:Zn = 2:1:1)", "cell": {"name": "cell 1, site 85", "atoms_with_no_defect": "In36 Ga18 Zn18 O99", "side_Å": 13.07, "film's_density_g/cm³": 6.1}, "charge": "+1", "hydrogen_is": "a hydroxyl", "atoms_within_4_Å_of_the_defect_or_described_below,_by_their_numbers_in_this_cell,_xyz_in_Å": "H 171: 0.00 0.00 0.00; O 72: -0.24 0.55 0.78; O 80: -0.19 -1.42 -1.23; In 22: -0.93 -1.04 2.10; Ga 45: -2.02 -1.35 -1.06; O 114: -2.34 0.49 -1.20; In 24: -1.86 2.02 0.08; In 27: 1.37 2.27 0.91; O 141: 0.86 -2.11 1.77; O 145: 2.55 0.58 1.48; O 98: -2.14 -2.10 0.63; O 88: 2.43 -1.91 -0.36; In 20: 0.69 -3.04 -0.18; Zn 54: 0.61 -1.17 -2.91; Ga 43: 2.70 -1.30 1.37; O 147: -0.19 3.38 0.15; O 85: 2.07 2.47 -1.19; O 139: -2.08 2.40 2.12; O 75: -2.81 -0.56 2.74", "nuclei": [{"nucleus": "²H of atom 171", "is": "a hydroxyl's H", "neighbours_(and_how_many_O_each_metal_has)": "nearest O at 0.986 and 1.89 Å; its O has In at 2.17 Å (5 O), In at 2.29 Å (6 O), In at 2.37 Å (6 O)", "C_Q_MHz": {"r²SCAN": 0.232, "LAK": 0.231, "HSE06": 0.234}, "η": {"r²SCAN": 0.06, "LAK": 0.06, "HSE06": 0.06}}, {"nucleus": "¹⁷O of atom 72", "is": "a hydroxyl's O", "neighbours_(and_how_many_O_each_metal_has)": "In at 2.17 Å (5 O), In at 2.29 Å (6 O), In at 2.37 Å (6 O); H at 0.986 Å", "from_the_defect_Å": 0.99, "in_the_perfect_film": "In at 2.05 Å (5 O), In at 2.14 Å (6 O), In at 2.20 Å (6 O)", "moved_from_there_Å": 0.62, "in_the_perfect_film_in_r²SCAN": {"C_Q_MHz": -3.93, "η": 0.94}, "C_Q_MHz": {"r²SCAN": -5.14, "LAK": -5.46, "HSE06": -5.09}, "η": {"r²SCAN": 0.93, "LAK": 0.83, "HSE06": 0.97}}, {"nucleus": "¹¹⁵In of atom 22", "is": "the most changed metal within 4 Å", "neighbours": "O at 2.05, 2.11, 2.16, 2.17 and 2.18 Å; nearest metal Zn at 3.06 Å", "from_the_defect_Å": 2.52, "in_the_perfect_film": "O at 2.05, 2.09, 2.13, 2.18 and 2.20 Å; nearest metal Zn at 3.10 Å", "moved_from_there_Å": 0.11, "in_the_perfect_film_in_r²SCAN": {"C_Q_MHz": 227, "η": 0.31}, "C_Q_MHz": {"r²SCAN": 303, "LAK": 299, "HSE06": 318}, "η": {"r²SCAN": 0.88, "LAK": 0.9, "HSE06": 0.9}}], "other_atoms_within_4_Å": {"columns": "the atom (and its neighbours), its distance from the defect in Å, C_Q in MHz in the perfect film in r²SCAN, the same here in r²SCAN, LAK and HSE06, and η here in r²SCAN", "rows": ["O 80 (InGaZn) 1.89 5.57 3.75 3.50 3.90 0.03", "Ga 45 (4 O) 2.65 -15.0 -18.3 -18.3 -18.9 0.81", "O 114 (In2Ga) 2.67 5.07 5.01 4.54 5.30 0.36", "In 24 (6 O) 2.74 207 -228 -228 -240 0.54", "In 27 (6 O) 2.81 204 -215 -213 -227 0.61", "O 141 (In2GaZn) 2.88 0.53 -0.92 -0.82 -1.05 0.64", "O 145 (In2GaZn) 3.01 -3.56 -3.76 -3.58 -3.90 0.57", "O 98 (In2Ga2) 3.06 2.34 2.32 2.20 2.40 0.53", "O 88 (In2Ga) 3.11 4.33 4.29 3.85 4.58 0.41", "In 20 (5 O) 3.13 -207 -233 -231 -247 0.80", "Zn 54 (3 O) 3.19 57.3 56.3 57.0 57.1 0.37", "Ga 43 (5 O) 3.30 13.1 13.7 14.0 14.3 0.64", "O 147 (In4) 3.39 2.88 3.18 2.84 3.41 0.10", "O 85 (In3Ga) 3.43 -2.65 -2.63 -2.44 -2.83 0.82", "O 139 (In2Zn, was In2GaZn) 3.82 2.37 4.61 4.26 4.83 0.41", "O 75 (In2Ga) 3.97 4.44 5.10 4.71 5.36 0.19"]}, "run_times": ["r²SCAN ground state, with core levels and field gradients, in VASP, 2 runs (171 to 172 atoms): 657 to 1,281 s each on 16 vCPUs (AMD EPYC, Intel Xeon).", "LAK ground state, with core levels and field gradients, in VASP (172 atoms): 1,102 s on 16 vCPUs (AMD EPYC).", "HSE06 ground state, with core levels and field gradients, in VASP (172 atoms): 4,231 s on 16 vCPUs (AMD EPYC)."]}